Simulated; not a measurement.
{"fragment": "F", "formula": "F", "covered_by": "C*, 13 in the cell, or 11.6 a nm²", "face": "Mo(110)", "about": "Part of a network of reactions for the thermal atomic layer deposition of Mo on itself. The slab was cut from the crystal at rev-vdW-DF2's lattice (a = 3.149 Å), and is 6.7 Å thick, with its lowest 50% of atoms held. In rev-vdW-DF2's tests of this slab with Cl, CO and an adatom, a finer k-mesh than the energies' moved an energy of adsorption by up to 0.03 eV (1.5%), a wider cell (where the site was the same) by 0.02 eV (0.8%), and more held layers by 0.02 eV (0.9%), where the percentages are of those energies' mean size. ", "method": "Plane-wave PAW DFT in our DFT code. rev-vdW-DF2 made the structures and vibrations, from starts that learned potentials proposed, and r²SCAN+rVV10, optB88-vdW and RPBE are single points on those structures. optB88-vdW is close kin to rev-vdW-DF2, so their agreement shows little. RPBE has no dispersion, so it binds large fragments too weakly, to the slab and to each other. A star marks what is adsorbed. Energies are electronic, with no zero-point energy unless they say so. PET-MAD ran with D3 dispersion. The slab is Mo64, with its lowest 32 atoms held, in a cell of 1.12 nm² by 22.5 Å, with a dipole correction. Its k-mesh is 2×2 shifted for structures and 3×3 for energies, which are extrapolated from a Gaussian smearing of 0.2 eV. Each energy had a search for lower electronic states. rev-vdW-DF2's also tested for a magnet, and the other methods have spin only where it found one. In a bond or a structure the slab's atoms are marked (s) and the layer's (l), and z is from the slab's highest atom under the layer alone. Atoms count as bonded within 1.22 times the sum of their covalent radii plus 0.1 Å, and hollows of different stacking aren't told apart. Wavenumbers are with the slab held still, so by the reduced mass the stretch of a bond to one of its atoms is too low, by up to about half where that atom is much the lighter. The layer is held still too, so the stretch of a heavy atom's bond to one of its light atoms can be several times too low. The layer's copies are spectators, and whatever the equation names is added to them. Every structure has that same count, which stay whole on the slab but are arranged anew, and its energy is taken against the layer alone, as its own search arranged it, which needn't be the lowest way. What is added can squeeze the spectators into the rest of a small cell, which can cost more than on a wide face at this coverage. Only a metal atom that is added, bare or in a complex, may bond to spectators, and not if one of its ligands is their like. Any other bond to one counts as another species, and so as another step. Whether such a layer would form, or last at a process's temperature, isn't tested here.", "the_layer_alone_in_rev-vdW-DF2": {"copies_by_their_bonds": {"C to 5 Mo": 7, "C to 3 Mo": 3, "C to 4 Mo": 2, "C to 6 Mo": 1}, "copies_under_a_slab_atom": 6, "it_rebuilds_the_face": "It moves atoms of the slab by up to about 1.6 Å."}, "known_errors": ["Against 9 binding energies of H, O and small molecules on Ru, Rh and Ir, derived from measurements, the mean absolute error was 0.33 eV (29% of the mean size) in rev-vdW-DF2, 0.49 (43%) in r²SCAN+rVV10, 0.33 (29%) in optB88-vdW and 0.29 (25%) in RPBE. In rev-vdW-DF2, all of them were too strong. RPBE's error is mostly that of NH₃ and two alkanes, which it binds too weakly or not at all. In rev-vdW-DF2, 7 differences between them of over 0.2 eV (0.61 on average) were 25% off, and 100% had the right sign. So rev-vdW-DF2 missed our pass mark (0.2 eV and 25%, with differences under 50% off and 85% right in sign). Trends between faces are barely tested. No measured case had a halogen, a precursor or a large ligand, or was on Mo or a compound.", "That check is of clean faces. Among spectators only two values were checked, water's binding among O on Ru and CO's barrier to burning among O on Rh (with 0.44 of a layer, against the measured 0.5), and the mean absolute error was 0.18 eV (20% of the mean size) in rev-vdW-DF2, 0.33 (37%) in r²SCAN+rVV10, 0.18 (21%) in optB88-vdW and 0.27 (30%) in RPBE. These are too few for a pass.", "A lower arrangement may exist. A fragment that is no step's reactant has seldom had such a start.", "Of 161 random states and tops on covered faces, a search twice as long from another seed found one lower by over 0.1 eV for 29 (18%), by 1.12 eV at most, and only a higher one for 25. It found one for 1 of the 2 that had none.", "In 14 random cases with no spin in the narrower cells, VASP's r²SCAN+rVV10 gave the saddles' heights over their two ends within 0.008 eV of this program's on average (1.0% of their mean size), and 0.04 eV at worst."], "search": "The learned potential PET-MAD relaxed 56 starts, and then 48 changes to the lowest. Some were set aside, as two spectators came within bonding distance (13 starts); one of the slab's atoms left its site (1 start). Another learned potential relaxed the lowest again. DFT relaxed 2 of the proposed structures.", "reaction": "F(g) → F*", "its_energy_eV": {"covered": {"rev-vdW-DF2": -5.56, "r²SCAN+rVV10": -5.5, "optB88-vdW": -5.55, "RPBE": -5.2, "range": "0.36 eV, 7% of their mean size (0.06 eV without RPBE)", "signs": "agree"}, "clean": {"rev-vdW-DF2": -5.18, "r²SCAN+rVV10": -5.14, "optB88-vdW": -5.18, "RPBE": -4.61}}, "rise_from_the_clean_face_eV": {"rev-vdW-DF2": -0.38, "r²SCAN+rVV10": -0.35, "optB88-vdW": -0.37, "RPBE": -0.59, "range": "0.24 eV, 57% of their mean size (0.03 eV without RPBE)", "signs": "agree"}, "in_rev-vdW-DF2": {"bonded": "F to 1 Mo", "bonded_on_the_clean_face": "F to 3 Mo", "bonds_to_the_slab_Å": {"F1–Mo(s)": [1.88]}, "bader_charge_e": -0.61, "work_function_eV": {"the_layer_alone": 4.82, "with_it": 5.29}, "wavenumbers_cm-1": "112 125 577", "to_the_nearest_spectators_Å": ["F1–C(l) 3.06", "F1–C(l) 3.09", "F1–C(l) 3.51"], "structure_Å": "F1 0.00 0.00 2.09; Mo(s) -0.52 -0.21 0.30; C(l) -2.19 0.92 0.16; C(l) 0.23 -1.92 -0.32; C(l) 0.34 0.57 -1.36"}, "notes_on_the_results": {"doubts": ["F*, with the layer, moves an atom of the slab by about 1.92 Å, so it doesn't simply lie on the face as that was cut."]}, "run_times": ["a search for a fragment's layers with the learned potential PET-MAD (82 atoms): 2,179 s on 16 vCPUs (AMD EPYC).", "anneals by molecular dynamics, and relaxations with a learned potential, and not DFT (77 atoms): 88 s on one shared H100.", "relaxations with a learned potential, and not DFT, 2 runs (77 to 78 atoms): 2 s each on one shared H100.", "rev-vdW-DF2 relaxation of a slab in our DFT code, 7 runs (77 to 78 atoms): 50 to 109 s each on 16 vCPUs (AMD EPYC, Intel Xeon).", "rev-vdW-DF2 single point on a slab in our DFT code, with a search for lower electronic states, 5 runs (77 to 78 atoms): 26 to 554 s each on 16 vCPUs (AMD EPYC, Intel Xeon).", "a search for a fragment's poses with the learned potential PET-MAD (65 atoms): 41 s on 16 vCPUs (AMD EPYC).", "a search for a fragment's poses among spectators with the learned potential PET-MAD (78 atoms): 308 s on 16 vCPUs (AMD EPYC).", "r²SCAN+rVV10 single point on a slab in our DFT code, with a search for lower electronic states, 3 runs (77 to 78 atoms): 110 to 289 s each on 16 vCPUs (AMD EPYC, Intel Xeon).", "optB88-vdW single point on a slab in our DFT code, with a search for lower electronic states, 3 runs (77 to 78 atoms): 45 to 107 s each on 16 vCPUs (AMD EPYC, Intel Xeon).", "RPBE single point on a slab in our DFT code, with a search for lower electronic states, 3 runs (77 to 78 atoms): 33 to 46 s each on 16 vCPUs (AMD EPYC, Intel Xeon).", "rev-vdW-DF2 force constants of an adsorbate by finite differences in our DFT code (78 atoms): 98 s on 16 vCPUs (AMD EPYC)."]}